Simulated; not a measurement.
{"formula": "C6HCl4NO2", "space_group": "P-1", "property": "orbital make-up of the electronic states", "method": {"name": "r²SCAN+rVV10, with Löwdin's projections of the states", "program": "our DFT code", "known_error": "In our tests on 61 crystals, our DFT code and VASP agreed within 0.05 eV on a centre and 1 point on a share nine times in ten, but another choice of orbitals often changes a share by 10 to 60% of itself, and typically moves a centre by 0.1 eV, or by 0.3 for an early metal's d and 0.7 for a metal's p."}, "notes": ["Our DFT code projects the states on free atoms' orbitals, made orthogonal by Löwdin's method, and our own script averages over energy, so counts and shares are approximate.", "A shell's centre is the mean energy of the middle 80% of its filled states, over all its element's atoms, and its marks are the means around their 10% and 90% points. Its count includes its share of the bonds, so a formally empty shell has one too.", "What a shell has below the lowest energy that is counted, as in the 2s bands of N, O and F, is left out, so its count can be short.", "Energies are from the valence-band top, and states are counted down to −12 eV. A shell may have gaps between its marks, so its centre is a mean and needn't be a level. Weight in a distant band can pull a mark far out, and the centre too.", "The shares of the highest filled and the lowest empty state are means over any states that are degenerate with them. Those within 0.3 eV can differ, since a flatter band nearby can outweigh that state.", "The rest of the states lies in shells that aren't named, such as most elements' outer s, or in no orbital, as between the atoms.", "The remaining notes are on the crystal's structure and ground state.", "In a crystal of molecules, the gap in r²SCAN+rVV10 was typically 35 to 45% narrower than by G₀W₀ in our tests."], "structure": {"cell": {"a": 8.598, "b": 10.806, "c": 10.731, "alpha": 78.92, "beta": 75.29, "gamma": 65.52}, "sites": [["C", "2i", 0.0163, 0.3112, 0.3895], ["C", "2i", 0.0377, 0.5538, 0.6648], ["C", "2i", 0.0658, 0.5202, 0.3204], ["C", "2i", 0.1763, 0.2485, 0.4297], ["C", "2i", 0.2265, 0.4601, 0.3596], ["C", "2i", 0.2761, 0.3257, 0.4147], ["C", "2i", 0.2844, 0.1552, 0.1004], ["C", "2i", 0.3633, 0.0273, 0.166], ["C", "2i", 0.3796, 0.2374, 0.0567], ["C", "2i", 0.3762, 0.9295, 0.8588], ["C", "2i", 0.4536, 0.8, 0.9222], ["C", "2i", 0.4674, 0.0148, 0.815], ["H", "2i", 0.1613, 0.5059, 0.6964], ["H", "2i", 0.4068, 0.1147, 0.7656], ["O", "2i", 0.216, 0.4691, 0.0377], ["O", "2i", 0.3294, 0.364, 0.8631], ["O", "2i", 0.4379, 0.2841, 0.5699], ["O", "2i", 0.4325, 0.809, 0.6103], ["N", "2i", 0.3016, 0.3682, 0.9797], ["N", "2i", 0.441, 0.262, 0.462], ["Cl", "2i", -0.0058, 0.6866, 0.2537], ["Cl", "2i", 0.0787, 0.2121, 0.0711], ["Cl", "2i", 0.1158, 0.7763, 0.5922], ["Cl", "2i", 0.1676, 0.9822, 0.8357], ["Cl", "2i", 0.2485, 0.0834, 0.4983], ["Cl", "2i", 0.2536, 0.9201, 0.2224], ["Cl", "2i", 0.3497, 0.6893, 0.9729], ["Cl", "2i", 0.3608, 0.5457, 0.3407]], "relaxed_in": "r²SCAN+rVV10", "starting_structure": "a measured one from the Crystallography Open Database"}, "values": {"filled_shells": {"C 2p": {"electrons_per_atom": 2.4, "centre_eV": -5.23, "lower_mark_eV": -9.4, "upper_mark_eV": -0.9}, "H 1s": {"electrons_per_atom": 0.6, "centre_eV": -5.68, "lower_mark_eV": -8.6, "upper_mark_eV": -4.5}, "O 2p": {"electrons_per_atom": 4.3, "centre_eV": -4.12, "lower_mark_eV": -8.8, "upper_mark_eV": -1.7}, "N 2p": {"electrons_per_atom": 1.8, "centre_eV": -8.21, "lower_mark_eV": -9.5, "upper_mark_eV": -7.0}, "Cl 3p": {"electrons_per_atom": 5.0, "centre_eV": -3.19, "lower_mark_eV": -6.6, "upper_mark_eV": -1.3}}, "shares_within_0.3_eV_of_the_valence_band_top_percent": {"C 2p": 50, "Cl 3p": 48, "O 2p": 1, "the rest": 1}, "shares_within_0.3_eV_of_the_conduction_band_bottom_percent": {"O 2p": 55, "N 2p": 37, "C 2p": 3, "Cl 3p": 1, "the rest": 4}, "shares_of_the_highest_filled_state_percent": {"Cl 3p": 50, "C 2p": 48, "O 2p": 1, "the rest": 1}, "shares_of_the_lowest_empty_state_percent": {"O 2p": 54, "N 2p": 36, "C 2p": 3, "Cl 3p": 1, "the rest": 6}}, "ground_state": {"method": "r²SCAN+rVV10", "program": "our DFT code", "energy_above_hull_meV_per_atom": 383, "magnetic_order": "none"}, "notes_on_the_results": {"notes": ["The remaining notes are on the crystal's structure and ground state.", "Its volume ends 6% smaller than in the measured structure from which it began. The calculation leaves out thermal and zero-point expansion."]}, "run_times": {"this_property": ["Our DFT code, r²SCAN+rVV10 single point with density of states (56 atoms, 36 k-points, 288-point k-mesh for the density of states): 3.0 min on 16 vCPUs (AMD EPYC)."]}}